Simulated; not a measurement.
{"formula": "Cs4Ag3CaF12", "space_group": "Im-3m", "property": "electric field gradients and quadrupole couplings", "method": {"name": "r²SCAN", "program": "dft", "known_error": "In our tests on 74 crystals, none a known magnet or with a U, 83 quadrupole couplings lay typically 10% from the measured ones, but small ones can be far off, and in four salts with nearly degenerate d orbitals Fe's Mössbauer splittings were mostly 1.6 to 3 times too large."}, "notes": ["The gradients are for atoms at rest. Vzz is the tensor's principal value of largest size. A coupling is the size of eQVzz/h, for the isotope's tabulated quadrupole moment Q (Stone, IAEA, INDC(NDS)-0833, 2021). A site's number counts its element's sites in the structure's order.", "The remaining notes are on the crystal's structure and ground state.", "Without a U, r²SCAN can turn an insulating oxide or halide with moments into a metal.", "r²SCAN can give a metal moments that are too large, or that the real one lacks, and can choose the wrong order."], "caution": "Some of these results are doubtful; see the notes after them.", "structure": {"cell": {"a": 8.91}, "sites": [["Cs", "8c", 0.25, 0.25, 0.25], ["Ag", "6b", 0, 0.5, 0.5], ["Ca", "2a", 0, 0, 0], ["F", "12d", 0.25, 0, 0.5], ["F", "12e", 0.2517, 0, 0]], "relaxed_in": "r²SCAN", "starting_structure": "a calculated one from the Alexandria database"}, "values": {"sites": {"Cs": {"Vzz_1e21_V_per_m2": 1.82, "asymmetry": 0.23, "isotope": "133Cs", "quadrupole_coupling_size_MHz": 0.151, "highest_NQR_line_MHz": 0.032}, "Ag": {"Vzz_1e21_V_per_m2": -10.0, "asymmetry": 0.02}, "Ca": {"Vzz_1e21_V_per_m2": -1.8, "asymmetry": 0.07, "isotope": "43Ca", "quadrupole_coupling_size_MHz": 1.78, "highest_NQR_line_MHz": 0.381}, "F1": {"Vzz_1e21_V_per_m2": 16.0, "asymmetry": 0.0}, "F2": {"Vzz_1e21_V_per_m2": 9.37, "asymmetry": 0.01}}}, "ground_state": {"method": "r²SCAN", "program": "dft", "energy_above_hull_meV_per_atom": 30, "magnetic_order": "antiferromagnetic"}, "notes_on_the_results": {"notes": ["At Ag, Ca, F1 and F2, a coarser mesh of k-points may change the gradient by up to a quarter, or by 0.04 × 10²¹ V/m² where it is small.", "The gradients are those of the magnetic state, whose order, uneven filling of the orbitals or slight distortion can give a site a gradient or an asymmetry that the structure's symmetry forbids. Where it makes a site's atoms differ, the largest is given. Vzz runs from −10.0 to −4.9 at Ag, from +14.0 to +16.0 at F1 and from +5.13 to +9.37 at F2. An NQR line leaves out the hyperfine field of that order, which would split it.", "The remaining notes are on the crystal's structure and ground state.", "In its magnetic order, a distortion strains the crystal by up to 1.8% and shifts atoms by up to 0.07 Å, which is averaged out in the structure that is given.", "The ground state's Fermi level lies about 0.8 eV below a gap of about 3.8 eV, with 6 holes between them for every 40 atoms."]}, "run_times": {"this_property": ["r²SCAN single point with electric field gradients, 2 runs (40 atoms, spin-polarised): 99 s (96 k-points) and 2.4 min (144 k-points) on 16 vCPUs (Intel Xeon)."]}}